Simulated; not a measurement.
{"formula": "Ti13Fe2", "space_group": "P-1", "property": "altermagnetism and spin splitting", "method": {"name": "r²SCAN", "program": "dft", "known_error": "Its classing of a given order agreed with a second analysis for all 137 antiferromagnets in our tests, so it is as sure as the calculated order and structure."}, "notes": ["The remaining notes are on the crystal's structure and ground state.", "r²SCAN puts the magnetic metals Cr, Fe and Co too low in energy beside many of their compounds, so one that has been made can seem unstable, most of all where that element is among its competing phases."], "caution": "The crystal's structure or ground state is in some doubt; see the notes after the results.", "values": {"is_altermagnet": false, "largest_spin_moment_within_a_sphere_μB": 0.86}, "structure": {"cell": {"a": 5.42, "b": 6.897, "c": 7.548, "alpha": 117.15, "beta": 91.96, "gamma": 100.21}, "sites": [["Ti", "1a", 0, 0, 0], ["Ti", "2i", 0.0396, 0.439, 0.6671], ["Ti", "2i", 0.2033, 0.022, 0.6416], ["Ti", "2i", 0.2459, 0.4029, 0.004], ["Ti", "2i", 0.2557, 0.8614, 0.2265], ["Ti", "2i", 0.4317, 0.796, 0.8484], ["Ti", "2i", 0.4685, 0.6517, 0.4234], ["Fe", "2i", 0.1906, 0.2496, 0.3339]], "relaxed_in": "r²SCAN", "starting_structure": "a calculated one from the Alexandria database"}, "ground_state": {"method": "r²SCAN", "program": "dft", "energy_above_hull_meV_per_atom": 113, "magnetic_order": "antiferromagnetic"}, "notes_on_the_results": {"notes": ["In the calculated order, spins are opposed in all of the Fe–Fe pairs at 4.11 Å and in all at 4.18 Å. The real crystal's pattern can be another.", "It isn't an altermagnet, since a translation takes one spin's atoms to the other's, which makes the two spins' bands the same at every k-point. None of the orders that were searched is one.", "The remaining notes are on the crystal's structure and ground state.", "DFT often gives a metal weak moments that the real one lacks, so this one's may not be real."]}}